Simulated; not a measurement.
{"formula": "In2GeS", "space_group": "I-42d", "property": "large polarons", "method": {"name": "r²SCAN+rVV10, by Fröhlich's model and Feynman's solution of it, from the band masses, the Born charges and the vibrations at Γ, with the response to a field in r²SCAN", "program": "dft", "known_error": "In our tests on six simple semiconductors and halides, the electrons' coupling lay within 20% of the value that follows from measurements in five (listed by Devreese, arXiv:cond-mat/0004497) and was half of it in CuCl (whose measured phonon we took from memory), and holes, edges of d or f bands and compounds of Pb, Bi or Po weren't tested."}, "notes": ["Spin–orbit coupling is left out. Where an edge is made of the levels of In, other than s levels, it can change that carrier's mass severalfold, and the other values change with the mass.", "Masses are in electron masses, at the polar phonons' energy from each band edge, and α is the Fröhlich coupling. The model leaves out short-range forces, which can trap a carrier whatever its α.", "Here k is in the reciprocal vectors of the cell that is given."], "caution": "Some of these results are doubtful; see the notes after them.", "structure": {"cell": {"a": 5.979, "c": 12.264}, "sites": [["In", "8d", 0.2425, 0.25, 0.125], ["Ge", "4a", 0, 0, 0], ["S", "4b", 0, 0, 0.5]], "relaxed_in": "r²SCAN+rVV10", "starting_structure": "a calculated one from the Alexandria database"}, "values": {"electron_frohlich_coupling": 0.1, "electron_polaron_binding_meV": 3.2, "electron_polaron_mass_m_e": 0.043, "hole_frohlich_coupling": null, "hole_polaron_binding_meV": null, "hole_polaron_mass_m_e": null, "mean_longitudinal_polar_phonon_meV": 32}, "ground_state": {"method": "r²SCAN+rVV10", "program": "dft", "energy_above_hull_meV_per_atom": 33, "magnetic_order": "none"}, "notes_on_the_results": {"notes": ["ε∞ is 11.93 and ε₀ is 16.8, and 1/ε∞ − 1/ε₀, as a mean over directions, is 0.0243. The longitudinal polar modes that screen most lie at about 32 meV.", "Electrons, at Γ: the conductivity mass is 0.042, and α uses ⟨√m⟩² = 0.040. Summed over the polar modes, α is 0.10, and with a mean phonon of 32 meV the length √(ħ/2mω) is 54.8 Å. The polaron is bound by 3.2 meV, and its mass is 0.043.", "Holes, at Γ: the conductivity mass is 0.90, and α uses ⟨√m⟩² = 1.7. Summed over the polar modes, α is 0.65, and with a mean phonon of 32 meV the length √(ħ/2mω) is 8.4 Å. The polaron is bound by 21.3 meV, and its mass is 1.1. With the band's anisotropy, the coupling adds to the polaron's mass, to first order, as α = 0.97 would in a round band. By direction and band, the masses run from about 0.041 to 10 or more, so one mass stands for them only roughly. The conductivity mass and the polaron's mass are unsure, since they depend on how the band is interpolated and averaged between the calculated directions. The band is no ellipsoid, and by a rough estimate its warping could change the polaron's mass by over a fifth. None of these numbers for the holes counts as a value, since in some directions their band turns back short of the energy at which its mass is fitted, so that the fitted masses jump from one direction to the next, and since in r²SCAN+rVV10 another valley at a point near k = (0.28, 0.28, 0), or a flat stretch of the band, lies within 0.05 eV of their edge, and the model leaves that out.", "Each band within 0.12 eV of an edge is calculated out to 0.4 Å⁻¹ from it, and interpolated smoothly between the calculated directions. The conductivity mass is from the carriers' mean squared speed in those bands, by Boltzmann's weights. Their kT is set to two fifths of the phonons' energy, so that a parabolic band's current would be carried at that energy.", "For the coupling and the range of masses, a band is taken as a parabola in each direction, which understates α and the polaron's mass where it flattens further out. Where it doesn't reach the phonons' energy, the parabola is fitted where it comes nearest to that, and is rough. In the coupling, a split-off band counts by its Boltzmann factor at 300 K, or is left out if it's over 0.04 eV away and flat in some direction. A polaron's mass is the conductivity mass times the factor that Feynman's whole solution gives for the ellipsoid that best fits its band.", "With so narrow a calculated gap, ε∞ and a light band's mass can be far off, and the polarons' values with them.", "The remaining notes are on the crystal's structure and ground state.", "In r²SCAN+rVV10, a gap as narrow as this crystal's is often half the real one, or less."]}, "run_times": {"this_property": ["r²SCAN+rVV10 finite-difference Γ-point phonons with their ground state (8 atoms, 200 k-points): 54 s on 16 vCPUs (AMD EPYC).", "r²SCAN DFPT permittivity and Born charges with their ground state (8 atoms, 200 k-points, further k-points of its own for the field's response): 33 s on 16 vCPUs (AMD EPYC).", "r²SCAN+rVV10 single point with band energies, 3 runs (8 atoms, 147 k-points): from 11 s (bands at 10 k-points) to 15 s (bands at 49 k-points) on 4 vCPUs (AMD EPYC), summing to 37 s.", "Together these used 26 vCPU-minutes."]}}